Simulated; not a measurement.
{"formula": "Ca4Mn3SbO12", "space_group": "P-1", "property": "plasma frequency and Fermi velocity", "method": {"name": "r²SCAN+U (U = 1.7 eV on Mn)", "program": "The DFT code and BoltzTraP2 26.3.1", "known_error": "In our tests on 28 metals, its plasma frequencies missed the measured ones by 13% in the median and were mostly too high, most of all in the magnets Fe and FeSn, at 1.7 and 2.6 times the measured."}, "notes": ["BoltzTraP2 interpolated the bands from 436 irreducible k-points. The sums over the Fermi surface are at 300 K, without spin–orbit coupling. The plasma frequency is Drude's, unscreened. All electrons are taken to have one mean free path λ, which isn't calculated. Correlations that make electrons heavier are left out.", "These figures depend on the U, and this method can leave a real Mott insulator metallic.", "These are the figures of the magnetic order that is given, and can change much with that order.", "The remaining notes are on the crystal's structure and ground state.", "r²SCAN+U can choose the wrong magnetic order, or give one to a crystal that really has none."], "caution": "The crystal's structure or ground state is in some doubt; see the notes after the results.", "structure": {"cell": {"a": 5.336, "b": 5.403, "c": 7.62, "alpha": 90.07, "beta": 90.09, "gamma": 89.98}, "sites": [["Ca", "2i", 0.01, 0.5465, 0.7664], ["Ca", "2i", 0.4936, 0.0375, 0.7674], ["Mn", "1a", 0, 0, 0], ["Mn", "1b", 0, 0, 0.5], ["Mn", "1e", 0.5, 0.5, 0], ["Sb", "1h", 0.5, 0.5, 0.5], ["O", "2i", 0.0746, 0.0186, 0.2524], ["O", "2i", 0.1988, 0.2949, 0.5439], ["O", "2i", 0.216, 0.286, 0.964], ["O", "2i", 0.287, 0.7836, 0.9639], ["O", "2i", 0.2958, 0.7991, 0.5446], ["O", "2i", 0.4209, 0.5191, 0.2482]], "relaxed_in": "r²SCAN+U (U = 1.7 eV on Mn)", "starting_structure": "a calculated one from the Materials Project"}, "values": {"plasma_frequency_eV": 1.95, "rms_fermi_velocity_1e5_m_per_s": 4.26, "resistivity_times_mean_free_path_1e-16_ohm_m2": 57.9, "lowest_plasma_frequency_eV": 1.8, "highest_plasma_frequency_eV": 2.14, "resistivity_times_mean_free_path_along_best_axis_1e-16_ohm_m2": 49.9, "resistivity_times_mean_free_path_along_worst_axis_1e-16_ohm_m2": 65.3, "spin_polarisation_of_current_percent": 100}, "ground_state": {"method": "r²SCAN+U", "program": "dft", "energy_above_hull_meV_per_atom": 18, "magnetic_order": "ferromagnetic"}, "notes_on_the_results": {"notes": ["The plasma frequency is 2.14 eV along c, 1.88 at 20° from the normal to the ac plane and 1.80 at 20° from a, with a root mean square of 1.95.", "The resistivity times λ is 49.9 × 10⁻¹⁶ Ω m² along c, 60.8 at 19° from [1−10] and 65.3 at 20° from [110], with a harmonic mean of 57.9.", "The mean plasma frequency is 1.95 eV for the majority spin and 0.00 eV for the minority spin, which add in squares. In these sums the two spins have 0.09 and 0.00 states per eV and atom. With one relaxation time, the current's spin polarisation is 100%, in favour of the majority spin.", "The remaining notes are on the crystal's structure and ground state.", "The ground state's Fermi level lies about 0.7 eV above a gap of about 0.7 eV, with 1 electron between them for every 20 atoms.", "The crystal comes out as a metal with its U, which suits insulators: a U favours moments, and an order of charges or orbitals that would open a gap can be missed."]}, "run_times": {"this_property": ["r²SCAN+U single point with band energies, 3 runs (20 atoms, 392 k-points, spin-polarised): from 83 s (bands at 176 k-points) to 1.9 min (bands at 436 k-points) on 16 vCPUs (AMD EPYC), summing to 5.0 min.", "BoltzTraP2, band interpolation and Boltzmann transport, 2 runs (20 atoms, 3 bands): 2 s (176 irreducible k-points) and 3 s (436 irreducible k-points) on 4 vCPUs (Intel Xeon).", "Together these used 80 vCPU-minutes."]}}